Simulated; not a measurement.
{"formula": "ZnSe", "space_group": "P6_3mc", "property": "Seebeck coefficient against doping and temperature", "of": {"carriers": "electrons"}, "method": {"name": "Boltzmann equation at a constant relaxation time, on r²SCAN's bands with spin–orbit coupling", "program": "The DFT code and BoltzTraP2 26.3.1", "known_error": "In our only tests with gaps over 1 eV in r²SCAN, on three oxides and TiCoSb, whose gaps reach 2.2 eV, it fell short of all 14 measured coefficients, typically by a third. Our checks add no k-points between the lines that a note describes, so a value can occasionally be off by several times what they show, above all where many bands cross near an edge, as in a supercell."}, "notes": ["Each mass is that of one parabolic band with as many electrons and the same conductivity or Seebeck coefficient.", "The values without an axis are for grains of all orientations side by side.", "While one sign of carrier conducts, the coefficient depends on how the relaxation time changes with energy, and not on its length. The second set of values has scattering in proportion to the density of states, which in doped crystals missed measurements by more, nearly always falling short, and sometimes had the wrong sign.", "The highest power factor is sought among the dopings of 10¹⁷ to 10²¹ per cm³ that give the coefficient the carriers' own sign, and leave the Fermi level within 0.5 eV of the gap.", "Doping only moves the Fermi level in the static crystal's bands, which is crude at 10²¹ per cm³. Phonon drag and polarons are left out, and whether the crystal can be so doped or so heated isn't calculated.", "The remaining notes are on the crystal's structure and ground state.", "A crystal with this formula and space group has been made, but this one began from another, predicted structure, and needn't have the same arrangement of atoms.", "The gap in r²SCAN is typically 20 to 30% too narrow, by our tests."], "caution": "Some of these results are doubtful; see the notes after them.", "structure": {"cell": {"a": 4.004, "c": 13.112}, "sites": [["Zn", "2a", 0, 0, 0], ["Zn", "2b", "1/3", "2/3", 0.2498], ["Se", "2a", 0, 0, 0.187], ["Se", "2b", "1/3", "2/3", 0.4374]], "relaxed_in": "r²SCAN", "starting_structure": "a calculated one from the Alexandria database"}, "values": {"net_doping_per_cm3": [1e+18, 1e+19, 1e+20, 1e+21], "seebeck_coefficient_microvolt_per_K": {"300 K": [-234, -82, -22, null], "600 K": [-323, -145, -44, null], "900 K": [-379, -193, -65, null]}, "seebeck_coefficient_with_scattering_by_density_of_states_microvolt_per_K": {"300 K": [-189, -49, -5, null], "600 K": [-270, -98, -12, null], "900 K": [-321, -137, -21, null]}, "seebeck_coefficient_by_axis_microvolt_per_K": {"a": {"300 K": [-234, -82, -22, null], "600 K": [-323, -146, -44, null], "900 K": [-379, -193, -65, null]}, "c": {"300 K": [-234, -81, -22, null], "600 K": [-323, -145, -43, null], "900 K": [-379, -193, -65, null]}}, "conductivity_over_relaxation_time_1e18_per_ohm_m_s": {"300 K": [0.21, 1.9, 14, null], "600 K": [0.19, 1.8, 14, null], "900 K": [0.18, 1.7, 13, null]}, "conductivity_over_relaxation_time_by_axis_1e18_per_ohm_m_s": {"a": {"300 K": [0.2, 1.9, 13, null], "600 K": [0.19, 1.8, 13, null], "900 K": [0.18, 1.7, 13, null]}, "c": {"300 K": [0.22, 2.0, 15, null], "600 K": [0.2, 1.9, 14, null], "900 K": [0.19, 1.8, 14, null]}}, "undoped_seebeck_coefficient_microvolt_per_K": {"900 K": -737}, "undoped_seebeck_coefficient_with_scattering_by_density_of_states_microvolt_per_K": {"900 K": -990}, "undoped_seebeck_coefficient_by_axis_microvolt_per_K": {"a": {"900 K": -723}, "c": {"900 K": -764}}, "undoped_conductivity_over_relaxation_time_1e18_per_ohm_m_s": {"900 K": 7.4e-05}, "undoped_conductivity_over_relaxation_time_by_axis_1e18_per_ohm_m_s": {"a": {"900 K": 7.2e-05}, "c": {"900 K": 7.6e-05}}, "undoped_carriers_of_each_sign_per_cm3": {"900 K": 350000000000000.0}, "fermi_level_above_the_conduction_band_bottom_eV": {"300 K": [0.0, 0.12, 0.48, null], "600 K": [-0.06, 0.1, 0.47, null], "900 K": [-0.15, 0.07, 0.46, null]}, "conductivity_mass_in_electron_masses": {"300 K": [0.14, 0.15, 0.21, null], "600 K": [0.14, 0.15, 0.21, null], "900 K": [0.16, 0.16, 0.21, null]}, "seebeck_mass_in_electron_masses": {"300 K": [0.13, 0.13, 0.16, null], "600 K": [0.13, 0.14, 0.16, null], "900 K": [0.14, 0.14, 0.16, null]}, "highest_power_factor_over_relaxation_time_1e10_W_per_m_K2_s": {"300 K": 1.4, "600 K": 3.9, "900 K": 7.0}, "doping_at_that_power_factor_per_cm3": {"300 K": 4e+18, "600 K": 1e+19, "900 K": 2e+19}, "seebeck_coefficient_at_that_power_factor_microvolt_per_K": {"300 K": -138, "600 K": -136, "900 K": -136}, "gap_of_these_bands_eV": 1.77}, "ground_state": {"method": "r²SCAN", "program": "dft", "energy_above_hull_meV_per_atom": 0, "magnetic_order": "none"}, "notes_on_the_results": {"notes": ["The bands have a gap of 1.77 eV, against a gap of 1.89 eV without spin–orbit coupling.", "The sums count the calculated bands' states within 1.2 eV of the band edges, with BoltzTraP2's limit on the Fermi function's argument (fd._FD_XMAX) set to 60. For the second set, our script finds the mean squared velocity at each energy in bins of 0.005 meV, on up to eight randomly shifted k-meshes.", "BoltzTraP2 interpolated the bands from 110 k-points that symmetry leaves distinct, and misses further points near the edges by about 1 meV. The crystal's lattice planes lie up to 13.1 Å apart, so each k-point near a band edge was put on a line of 12 across the zone, at right angles to those planes. As a check, the sums were repeated with lines of half as many, and with a Fourier series that is smoother from one line to the next, each time with other random shifts. That changes the given tables of Seebeck coefficients and conductivities by 3% or less, with a coefficient's size taken as at least 86 μV/K and at most 500.", "The undoped values hang on the gap, and the coefficient above all on the assumption that electrons and holes have the same relaxation time. At 900 K they hold only for a perfect crystal, since a real one's defects can outnumber so few carriers. At 300 and 600 K so few carriers cross the gap that they aren't given.", "A null Seebeck coefficient at one doping is where the Fermi level would lie over 0.5 eV beyond the gap, which wasn't calculated."]}, "run_times": {"this_property": ["r²SCAN+SOC single point with band energies, 2 runs (8 atoms, 72 k-points): 6 s (bands at 24 k-points) and 14 s (bands at 37 k-points) on 16 vCPUs.", "r²SCAN+SOC single point with band energies (8 atoms, 72 k-points, bands at 16 k-points): 64 s on 4 vCPUs (Intel Xeon).", "r²SCAN+SOC single point with band energies (8 atoms, 72 k-points, bands at 63 k-points): 2.1 min on 4 vCPUs (Intel Xeon).", "BoltzTraP2, band interpolation and Boltzmann transport, 3 runs (8 atoms, 26 bands): from 25 s to 42 s (both of those: 110 irreducible k-points) on 4 vCPUs (AMD EPYC), summing to 1.8 min.", "Together these used 25 vCPU-minutes."]}}